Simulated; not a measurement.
{"formula": "Ba2ScMoO6", "space_group": "I4/mmm", "property": "band gap", "method": {"name": "HSE06, without phonons or spin–orbit coupling", "program": "dft", "known_error": "In our one test on a magnet of a 4d or 5d metal HSE06's gap was about 2 eV wider than the measured one, and in 44 magnetic insulators of 3d metals it missed by 0.7 eV on average."}, "notes": ["Whether the gap is direct is judged in the zone of the magnetic cell, which is 4 times as large as the crystal's primitive cell and folds its bands.", "An atomic sphere holds only a third to three quarters of a 4d or 5d ion's spin.", "The remaining notes are on the crystal's structure and ground state.", "The gap in r²SCAN+U may be too narrow, but a U on Mo or W can also open a gap in a crystal that is really a metal.", "r²SCAN+U can choose the wrong magnetic order, or give one to a crystal that really has none.", "A U can give moments to a compound with one d electron that really has none, as it does the metal SrVO₃, and VO₂, whose ions really pair.", "With a U, an order of the d orbitals can distort a crystal far more than it really does."], "caution": "Some of these results are doubtful; see the notes after them.", "values": {"band_gap_eV": 1.13, "gap_type": "indirect, but nearly direct", "least_direct_gap_eV": 1.15, "sizes_of_the_largest_moments_within_atomic_spheres_μB": {"Mo": 0.49}}, "structure": {"cell": {"a": 5.835, "c": 8.093}, "sites": [["Ba", "4d", 0, 0.5, 0.25], ["Sc", "2a", 0, 0, 0], ["Mo", "2b", 0, 0, 0.5], ["O", "4e", 0, 0, 0.264], ["O", "8h", 0.2548, 0.2548, 0]], "relaxed_in": "r²SCAN+U (U = 2.7 eV on Mo)", "starting_structure": "a calculated one from the Open Quantum Materials Database"}, "ground_state": {"method": "r²SCAN+U", "program": "dft", "energy_above_hull_meV_per_atom": 0, "band_gap_eV": 0.74, "magnetic_order": "antiferromagnetic"}, "notes_on_the_results": {"notes": ["HSE06 can hold up moments and open a false gap in a compound of a 4d or 5d metal that is really a metal, as many ruthenates and molybdates are.", "The remaining notes are on the crystal's structure and ground state.", "The crystal's relaxation began in space group Fm-3m with 10 atoms in the primitive cell, and didn't keep that symmetry.", "Against the structure on which the magnetic orders were first compared, the lowest one's relaxation strains the crystal by up to 1.4% and shifts atoms by up to 0.05 Å."]}, "run_times": {"this_property": ["HSE06 single point with band energies, 2 runs (40 atoms, 16 k-points, bands at 8 k-points, spin-polarised): 1.9 to 2.6 min each on 32 vCPUs (AMD EPYC).", "PBEsol+U single point, 2 runs (40 atoms, 6 k-points, spin-polarised): 23 to 24 s each on 4 vCPUs (AMD EPYC).", "PBEsol+U search for the lowest filling of the orbitals (40 atoms, 6 k-points, spin-polarised, light settings): 6.3 min on 4 vCPUs (AMD EPYC).", "Together these used 2.9 vCPU-hours."]}}